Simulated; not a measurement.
{"formula": "Bi2TiO5", "space_group": "Pnma", "property": "orbital make-up of the electronic states", "method": {"name": "r²SCAN, with Löwdin's projections of the states", "program": "our DFT code", "known_error": "In our tests on 61 crystals, our DFT code and VASP agreed within 0.05 eV on a centre and 1 point on a share nine times in ten, but another choice of orbitals often changes a share by 10 to 60% of itself, and typically moves a centre by 0.1 eV, or by 0.3 for an early metal's d and 0.7 for a metal's p."}, "notes": ["Our DFT code projects the states on free atoms' orbitals, made orthogonal by Löwdin's method, and our own script averages over energy, so counts and shares are approximate.", "A shell's centre is the mean energy of the middle 80% of its filled states, over all its element's atoms, and its marks are the means around their 10% and 90% points. Its count includes its share of the bonds, so a formally empty shell has one too.", "What a shell has below the lowest energy that is counted, as in the 2s bands of N, O and F, is left out, so its count can be short.", "Energies are from the valence-band top, and states are counted down to −12 eV, or −17 for Bi 6s. A shell may have gaps between its marks, so its centre is a mean and needn't be a level. Weight in a distant band can pull a mark far out, and the centre too.", "The shares of the highest filled and the lowest empty state are means over any states that are degenerate with them. Those within 0.3 eV can differ, since a flatter band nearby can outweigh that state.", "The rest of the states lies in shells that aren't named, such as most elements' outer s, or in no orbital, as between the atoms. Most metals' empty p shells aren't projected on, so their neighbours' counts and shares take in part of that weight.", "These states are calculated without spin–orbit coupling, which would split Bi 6p.", "The remaining notes are on the crystal's structure and ground state.", "With spin–orbit coupling a gap in r²SCAN is usually too narrow, so it needn't be nearer the real one than the gap without."], "caution": "The crystal's structure or ground state is in some doubt; see the notes after the results.", "structure": {"cell": {"a": 11.313, "b": 3.913, "c": 11.049}, "sites": [["Bi", "4c", 0.0807, 0.25, 0.2168], ["Bi", "4c", 0.1386, 0.25, 0.552], ["Ti", "4c", 0.2101, 0.25, 0.8639], ["O", "4c", 0.0107, 0.25, 0.3976], ["O", "4c", 0.0609, 0.25, 0.8159], ["O", "4c", 0.2546, 0.25, 0.0293], ["O", "4c", 0.2525, 0.25, 0.3725], ["O", "4c", 0.3134, 0.25, 0.7308]], "relaxed_in": "r²SCAN", "starting_structure": "a calculated one from the Alexandria database"}, "values": {"filled_shells": {"Bi 6s": {"electrons_per_atom": 1.8, "centre_eV": -8.14, "lower_mark_eV": -10.1, "upper_mark_eV": -0.8}, "Bi 6p": {"electrons_per_atom": 1.3, "centre_eV": -3.75, "lower_mark_eV": -4.9, "upper_mark_eV": -1.6}, "Ti 3d": {"electrons_per_atom": 2.0, "centre_eV": -3.25, "lower_mark_eV": -4.8, "upper_mark_eV": -1.5}, "O 2p": {"electrons_per_atom": 5.0, "centre_eV": -2.62, "lower_mark_eV": -4.9, "upper_mark_eV": -0.9}}, "shares_within_0.3_eV_of_the_valence_band_top_percent": {"O 2p": 78, "Bi 6s": 14, "Bi 6p": 4, "Ti 3d": 2, "the rest": 2}, "shares_within_0.3_eV_of_the_conduction_band_bottom_percent": {"Ti 3d": 69, "Bi 6p": 22, "O 2p": 5, "the rest": 4}, "shares_of_the_highest_filled_state_percent": {"O 2p": 80, "Bi 6s": 13, "Bi 6p": 3, "Ti 3d": 2, "the rest": 1}, "shares_of_the_lowest_empty_state_percent": {"Ti 3d": 45, "Bi 6p": 40, "O 2p": 4, "Bi 6s": 1, "the rest": 10}}, "ground_state": {"method": "r²SCAN", "program": "our DFT code", "energy_above_hull_meV_per_atom": 37, "magnetic_order": "none"}, "notes_on_the_results": {"notes": ["The remaining notes are on the crystal's structure and ground state.", "Another structure of this formula, one from the Materials Project in space group Cmc2_1, lies 23 meV per atom below the crystal.", "The ground state's band edges weren't searched for again with spin–orbit coupling, so its gap with that may be too wide.", "Without spin–orbit coupling, a wide gap in r²SCAN of an oxide of Bi is typically within about 10% of the measured edge of absorption."]}, "run_times": {"this_property": ["Our DFT code, r²SCAN single point with density of states (32 atoms, 63 k-points, 350-point k-mesh for the density of states): 54 s on 16 vCPUs (AMD EPYC)."]}}